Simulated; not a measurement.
{"formula": "Pd5Pt6Ga", "space_group": "Immm", "property": "Bader charges", "method": {"name": "r²SCAN, with Bader's analysis of the density", "program": "our DFT code", "known_error": "In our tests on over 100 crystals, our DFT code's and VASP's mean charges of an element differed by 0.01 e in the median, and by about 0.3 e at most, in perchlorates, where our DFT code's match a calculation with all the electrons."}, "notes": ["Sites are numbered by element in the order of the structure's list, and are given only where an element's atoms differ by 0.05 e or more.", "A Bader charge is not an oxidation state: in a salt it's usually smaller, and in an alloy it also counts how the atoms share the space.", "Our own script averages the atoms' charges, and gives any maximum of the density on a bond between two like atoms of a non-metal or metalloid to those atoms.", "Electrons between the atoms, as in an electride, count as an atom's unless the density has a maximum there.", "The values leave out spin–orbit coupling."], "structure": {"cell": {"a": 3.892, "b": 7.851, "c": 11.764}, "sites": [["Pd", "2a", 0, 0, 0], ["Pd", "4i", 0, 0, 0.3353], ["Pd", "4j", 0.5, 0, 0.165], ["Pt", "4h", 0, 0.2438, 0.5], ["Pt", "8l", 0, 0.2526, 0.1656], ["Ga", "2d", 0.5, 0, 0.5]], "relaxed_in": "r²SCAN", "starting_structure": "a calculated one from the Alexandria database"}, "values": {"mean_charges_e": {"Pd": 0.09, "Pt": -0.24, "Ga": 0.96}, "charges_of_unlike_sites_e": {"Pd1": 0.12, "Pd2": 0.05, "Pd3": 0.12}, "mean_basin_volumes_Å3": {"Pd": 14.0, "Pt": 16.5, "Ga": 10.4}}, "ground_state": {"method": "r²SCAN", "program": "our DFT code", "energy_above_hull_meV_per_atom": 11, "magnetic_order": "none"}, "run_times": {"this_property": ["Our DFT code, r²SCAN single point with Bader charges (12 atoms, 540 k-points): 9 s on 16 vCPUs (AMD EPYC)."]}}